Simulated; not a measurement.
{"formula": "CsSr2PaS5", "space_group": "Immm", "property": "refractive index and optical absorption", "method": {"name": "r²SCAN+rVV10 by independent particles, moved to HSE06's gap, without excitons, local fields, phonons or spin–orbit coupling", "program": "dft", "known_error": "In our tests on 54 crystals with direct gaps over 1.2 eV, it missed the refractive index measured below the gap by 3% on average, while Abbe numbers were about a quarter too high, and absorption near the edge was often only half the measured."}, "notes": ["If p, d or f levels of Pa form a band edge, spin–orbit coupling mixes them, which can brighten a weak or forbidden transition, though not one that parity forbids, and can shrink the spread between polarisations. r²SCAN+rVV10 misplaces the f levels of Pa, so the transitions from or to them are unreliable.", "The onsets share the error of HSE06's gap. In our three tests on gaps that end in an empty f level, HSE06 without spin–orbit coupling lay 0 to 1.1 eV above the measured optical gap.", "Coordinates of k are in the reciprocal axes of the conventional cell.", "The remaining notes are on the crystal's structure and ground state.", "Few compounds of Pa have been made, so a missing competing phase is likelier than usual.", "The gap in r²SCAN+rVV10 is typically 20 to 30% too narrow, by our tests.", "With spin–orbit coupling a gap in r²SCAN+rVV10 is usually too narrow, so it needn't be nearer the real one than the gap without."], "caution": "Some of these results are doubtful; see the notes after them.", "structure": {"cell": {"a": 5.165, "b": 7.537, "c": 14.11}, "sites": [["Cs", "2a", 0, 0, 0], ["Sr", "4j", 0.5, 0, 0.2877], ["Pa", "2c", 0.5, 0.5, 0], ["S", "2d", 0.5, 0, 0.5], ["S", "8l", 0, 0.2313, 0.361]], "relaxed_in": "r²SCAN+rVV10", "starting_structure": "a calculated one from the Alexandria database"}, "values": {"refractive_index_at_long_wavelengths": 2.21, "electronic_permittivity": 4.88, "refractive_index_at_589_nm": 2.37, "refractive_index_at_589_nm_by_polarisation": {"along a": 2.36, "along b": 2.32, "along c": 2.42}, "birefringence_at_long_wavelengths": 0.09, "birefringence_at_589_nm": 0.101, "abbe_number": null, "onset_of_direct_absorption_at_1_per_μm_eV": 2.67, "onset_above_band_gap_eV": 0.14, "onset_of_direct_absorption_at_10_per_μm_eV": 3.1, "direct_absorption_at_589_nm_per_μm": 0, "efficiency_of_an_ideal_solar_cell_0.5_μm_thick_by_direct_absorption_percent": 8.8}, "ground_state": {"method": "r²SCAN+rVV10", "program": "dft", "energy_above_hull_meV_per_atom": 59, "magnetic_order": "none"}, "notes_on_the_results": {"notes": ["Every transition is moved up by 0.79 eV, which makes the least direct gap 2.55 eV, as in HSE06. The band gap in HSE06 is 2.52 eV, and without phonons nothing is absorbed between the two.", "The transition across r²SCAN+rVV10's least direct gap, at the zone-boundary point k = (0.5, 0, 0.5), is forbidden or nearly so: its Kane energy 2|p|²/m is under 0.01 eV. The first transition at that point whose mean Kane energy is 1 eV or more lies 2.36 eV higher.", "Some polarisation reaches 1 per μm at 2.64 eV, and at 2.79 eV all of them do, a spread of 0.15 eV. By axis, it is first reached at 2.64 eV along a, 2.67 eV along b and 2.79 eV along c.", "Up to 10 eV, the mean ε₂, smoothed by 0.1 eV, has peaks of 4.0 at 3.6 eV, 7.1 at 6.0 eV and 5.4 at 8.0 eV.", "The mean index rises by 0.1848 from 656 to 486 nm, for an Abbe number of 7.4, which doesn't count, since the crystal absorbs at or near those wavelengths.", "Sunlight (AM1.5G) offers 5.9 mA/cm² above the band gap of 2.52 eV, of which a film 500 nm thick on a mirror, with no reflection at its front, absorbs 4.3. With only the radiative loss of a perfect absorber with that gap, a film's efficiency would be 8.8%.", "Spin–orbit coupling, which is left out, narrows the least direct gap by 0.15 eV, and may move the onsets by as much."]}, "run_times": {"this_property": ["HSE06 single point with band energies (9 atoms, 45 k-points, bands at 7 k-points): 99 s on 16 vCPUs (Intel Xeon).", "r²SCAN+rVV10 single point with independent-particle optics (9 atoms, 72 k-points, 36-point k-mesh for the optics, 107 bands, k·p interpolation between the k-points): 73 s on 4 vCPUs (Intel Xeon).", "r²SCAN+rVV10 single point with independent-particle optics (9 atoms, 72 k-points, 1 k-point for the optics, 40 empty bands): 51 s on 4 vCPUs (Intel Xeon).", "Together these used 35 vCPU-minutes."]}}